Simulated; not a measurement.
{"formula": "Y2CrO5", "space_group": "Pnma", "property": "relaxed structure and formation energy", "method": {"name": "r²SCAN+U (U = 1 eV on Cr)", "program": "dft", "known_error": "On oxides and halides with a U in our tests, it missed measured formation enthalpies by 0.03 eV per atom and volumes by 1% on average. Its competing phases and elements may have used any of our builds. Put on one zero, their energies agreed within 0.13 meV per atom in nine of ten, but about one magnetic run in fifty ended in another state."}, "notes": ["The hull is built from a list of measured and predicted phases of these elements, in the same method. Most of those were relaxed by a learned potential and then loosely by DFT, which in a few left the potential's cell as it was.", "The energies of the metals with a U, and of O₂, F₂ and Cl₂, each have a shift that is fitted to measured formation enthalpies.", "A label such as Y1 counts that element's sites, in the structure's order.", "The formation energy is relative to hcp Y (ferromagnetic in r²SCAN, unlike the real metal; the moments lower that metal by about 40 meV per Y atom), Cr's fitted energy and O₂'s fitted energy.", "Our list of phases has no other structure of this formula, so none was compared.", "In our tests on oxides, the gap in r²SCAN with a U missed measured ones by 0.5 eV on average, and was about as often too wide as too narrow.", "r²SCAN+U can choose the wrong magnetic order, or give one to a crystal that really has none."], "caution": "Some of these results are doubtful; see the notes after them.", "values": {"formation_energy_eV_per_atom": -3.279, "energy_above_hull_meV_per_atom": 17, "band_gap_eV": 1.35, "gap_is_direct": true, "least_direct_gap_eV": 1.35, "density_g_per_cm3": 4.91, "volume_Å3_per_atom": 13.1, "magnetic_order": "antiferromagnetic", "kind_of_order_is_decided_in_this_method": true, "net_moment_μB_per_formula_unit": 0.0, "dimensions_of_bonding": 3, "is_polar": false, "nearest_neighbours_Å": {"Cr–O": 1.73, "Y–O": 2.24}, "neighbours": {"Y1 and Y2": "7 O at 2.24 to 2.40 Å", "Cr": "5 O (1 at 1.73, 2 at 1.82 and 2 at 1.95 Å) [CrO₅ square pyramid]", "O1": "1 Cr at 1.73 Å and 2 Y at 2.36 Å", "O2 and O4": "1 Cr at 1.82 Å and 3 Y at 2.28 to 2.35 Å", "O3": "2 Cr at 1.95 Å (152° apart) and 2 Y at 2.34 and 2.40 Å", "O5": "4 Y (1 at 2.24, 1 at 2.27 and 2 at 2.39 Å)"}, "shortest_distances_of_other_pairs_Å": {"Y–Cr": 3.27, "Y–Y": 3.59, "Cr–Cr": 3.79}, "lowest_mixture_of_other_formulas": [{"formula": "Y5Cr2O12", "space_group": "C2", "share_of_atoms": 0.792, "formation_energy_eV_per_atom": -3.315, "structure_is_by_analogy": true}, {"formula": "YCrO3", "space_group": "Pnma", "share_of_atoms": 0.208, "formation_energy_eV_per_atom": -3.226, "structure_is_from": "the Materials Project"}], "energy_above_that_mixture_meV_per_atom": 17}, "structure": {"cell": {"a": 10.159, "b": 3.786, "c": 10.9}, "sites": [["Y", "4c", 0.1092, 0.25, 0.2216], ["Y", "4c", 0.1397, 0.25, 0.552], ["Cr", "4c", 0.1776, 0.25, 0.8761], ["O", "4c", 0.0112, 0.25, 0.8438], ["O", "4c", 0.2276, 0.25, 0.0362], ["O", "4c", 0.2755, 0.25, 0.3783], ["O", "4c", 0.2655, 0.25, 0.7309], ["O", "4c", 0.492, 0.25, 0.1044]], "relaxed_in": "r²SCAN+U (U = 1 eV on Cr)", "before_relaxation": {"source": "a guess, made by putting other elements into a known structure and scaling its cell", "space_group": "Pnma", "cell": {"a": 10.605, "b": 3.787, "c": 10.919}, "sites": [["Y", "4c", 0.0838, 0.25, 0.2144], ["Y", "4c", 0.1355, 0.25, 0.5654], ["Cr", "4c", 0.2025, 0.25, 0.8708], ["O", "4c", 0.0441, 0.25, 0.814], ["O", "4c", 0.2185, 0.25, 0.0335], ["O", "4c", 0.2535, 0.25, 0.3752], ["O", "4c", 0.287, 0.25, 0.7277], ["O", "4c", 0.4869, 0.25, 0.0986]]}}, "notes_on_the_results": {"notes": ["DFT reaches this structure both by itself and after a learned potential has taken the relaxation's first steps. No distortion of lower symmetry was looked for, except any that an order of spins or orbitals brings, so the crystal may be unstable against one.", "The crystal's relaxation moved far from the starting structure.", "Through its 7 O, Y1 shares edges with 5 Y and 2 Cr, and corners with 2 Y and 3 Cr. Through its 7 O, Y2 shares edges with 7 Y and 2 Cr, and corners with 2 Y and 1 Cr. Through its 5 O, Cr shares edges with 4 Y, and corners with 4 Y and 2 Cr (Cr–O–Cr 152°).", "Occupations of the d shells' natural orbitals, out of 1 for each spin, with U = 1 eV on Cr: Cr, majority 0.98, 0.97, 0.41, 0.38, 0.36 and minority 0.31, 0.30, 0.27, 0.17, 0.13.", "The electrons with a U may settle in several states, and this is the lowest that a search found in this cell.", "The band gap is direct, at the zone-boundary point k = (0.5, 0, 0). The valence bands are as high at Γ, to within 0.01 eV. Here k is in the reciprocal axes of the conventional cell."]}, "run_times": {"relaxation_and_ground_state": ["The learned potential PET-OMat, first guess at the structure, which DFT may not use (32 atoms): 8 s on 4 vCPUs (AMD EPYC).", "r²SCAN+U single point, 10 runs (32 atoms): from 17 s (24 k-points, light settings) to 41 s (24 k-points, spin-polarised, light settings) on 4 vCPUs (AMD EPYC), summing to 5.4 min.", "r²SCAN+U single point, 12 runs (spin-polarised): from 12 s (32 atoms, 32 k-points, light settings) to 96 s (64 atoms, 3×3×3 k-mesh, light settings) on 16 vCPUs, summing to 6.3 min.", "r²SCAN+U search for the lowest filling of the orbitals, 3 runs (32 atoms, 6 k-points, spin-polarised, light settings): 29 s to 2.0 min each on 4 vCPUs (AMD EPYC), summing to 3.5 min.", "r²SCAN+U relaxation, 2 runs (32 atoms, spin-polarised): 21 s (24 k-points, 6 steps) and 24 s (20 k-points, 7 steps) on 16 vCPUs.", "r²SCAN+U single point with band energies, 2 runs (32 atoms, 96 k-points, spin-polarised): 49 s (bands at 16 k-points) and 76 s (bands at 63 k-points) on 16 vCPUs (AMD EPYC).", "Together these used 3.1 vCPU-hours."]}}